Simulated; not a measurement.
{"formula": "Fe2Pt9Au", "space_group": "P4/mmm", "property": "magnetic ground state among collinear orders", "method": {"name": "r²SCAN", "program": "dft", "known_error": "On metals of V to Ni other than oxides and halides in our tests, it told rightly whether a magnet has a net moment or is an antiferromagnet in 82 of 96, made strong magnets' net moments 14% too large on average, and gave moments to 13 of 22 that have no magnetic order. Its competing phases and elements may have used any of our builds. Put on one zero, their energies agreed within 0.13 meV per atom in nine of ten, but about one magnetic run in fifty ended in another state."}, "notes": ["The moments are spins alone, and a site's is that within a sphere whose radius is about 0.4 of its atom's shortest bond.", "A label such as Pt1 counts that element's sites, in the structure's order.", "The values with spin–orbit coupling rest on a further run, with no atom moved and the spins started along c. All the others leave it out.", "Moments that are too large can reverse the polarisation's sign, as they do in iron.", "r²SCAN puts the magnetic metals Cr, Fe and Co too low in energy beside many of their compounds, so one that has been made can seem unstable, most of all where that element is among its competing phases.", "In our tests r²SCAN made most magnetic metals' net moments too large, a few by over half. A weak moment can be several times too large, and even a large one may not be real."], "caution": "Some of these results are doubtful; see the notes after them.", "structure": {"cell": {"a": 3.915, "c": 11.789}, "sites": [["Fe", "2g", 0, 0, 0.3319], ["Pt", "1c", 0.5, 0.5, 0], ["Pt", "2e", 0, 0.5, 0.5], ["Pt", "2h", 0.5, 0.5, 0.3384], ["Pt", "4i", 0, 0.5, 0.1771], ["Au", "1a", 0, 0, 0]], "relaxed_in": "r²SCAN", "starting_structure": "a calculated one from the Alexandria database"}, "values": {"magnetic_order": "ferromagnetic", "kind_of_order_is_decided_in_this_method": true, "net_moment_μB_per_formula_unit": 9.98, "magnetisation_T": 0.64, "site_moments_μB": {"Fe": 3.56, "Pt1": 0.25, "Pt2": 0.41, "Pt3": 0.38, "Pt4": 0.33}, "spin_polarisation_at_fermi_level_percent": -6, "with_spin_orbit": {"sizes_of_spin_moments_μB": {"Fe": 3.55, "Pt": {"from": 0.22, "to": 0.39}}, "net_spin_moment_μB_per_formula_unit": 9.72}, "without_it_on_the_same_k_points": {"sizes_of_spin_moments_μB": {"Fe": 3.57, "Pt": {"from": 0.25, "to": 0.41}}, "net_spin_moment_μB_per_formula_unit": 9.99}, "list_of_orders": [{"order": "parallel spins", "energy_meV_per_magnetic_atom": 0}, {"order": "spins opposed in none of the Fe–Fe pairs at 3.92 Å, none at 3.96 Å and all at 7.82 Å", "energy_meV_per_magnetic_atom": 23}, {"order": "spins opposed in none of the Fe–Fe pairs at 3.92 Å, all at 3.96 Å and none at 7.82 Å", "energy_meV_per_magnetic_atom": 27}, {"order": "spins opposed in half of the Fe–Fe pairs at 3.92 Å, all at 3.96 Å and all at 7.82 Å", "energy_meV_per_magnetic_atom": 30}, {"order": "spins opposed in all of the Fe–Fe pairs at 3.92 Å, none at 3.96 Å and all at 7.82 Å", "energy_meV_per_magnetic_atom": 66}]}, "ground_state": {"method": "r²SCAN", "program": "dft", "energy_above_hull_meV_per_atom": 23}, "notes_on_the_results": {"notes": ["By their coarse meshes of k-points, the list's energies can be several meV off.", "The polarisation is averaged over about 0.1 eV, and is negative since it favours the minority spin.", "This is the lowest state found from 15 collinear starts. The list's distances and energies, per Fe, are from rougher runs with fewer k-points, on the structure relaxed from parallel spins. With the full k-points, and relaxed only where that promised a gain, the best other state lies 28 meV per Fe higher. The list leaves out further states, from +40 up."]}}